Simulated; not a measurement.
{"formula": "TiFe4Sn", "space_group": "F-43m", "property": "surface energy and work function", "of": {"face": "(1 1 0)", "termination": "half a plane of Fe, with TiFe2Sn at 1.22 Å beneath it as cut"}, "method": {"name": "r²SCAN on a slab", "program": "dft", "known_error": "In our r²SCAN tests on four faces of Fe and Ni, work functions were 0.25 to 1.0 eV too low, and Fe's mean surface energy matched measurement; other magnets' are untested."}, "notes": ["The slab was started in the crystal's magnetic order, and no other was tried at the face.", "The surface stress is rough: in our test on one face of a metal, it went from 0.8 to 1.9 N/m with the mesh and the thickness.", "The moments are sizes, for each element's outermost atoms, however deep those lie. Each is within a sphere whose radius is about 0.4 of its atom's shortest bond, so a change in that bond at the face changes the value by that alone.", "The cut leaves half of one plane on each side, and a face that ends in a whole plane can have very different values.", "The cut breaks 23.6 Fe–Sn (2.87 Å), 17.7 Fe–Fe (2.45 Å), 17.7 Ti–Fe (2.87 Å) and 5.9 Ti–Sn (3.00 Å) bonds per nm², for the two new faces together.", "The slab is bare and stoichiometric. A learned potential (PET-OMat) chose its cut and starting positions, from which r²SCAN relaxed it. A reconstruction may have been missed, and no other thickness was tried.", "The values leave out spin–orbit coupling.", "The remaining notes are on the crystal's structure and ground state.", "r²SCAN puts the magnetic metals Cr, Fe and Co too low in energy beside many of their compounds, so one that has been made can seem unstable, most of all where that element is among its competing phases.", "r²SCAN can give a metal moments that are too large, or that the real one lacks, and can choose the wrong order."], "structure": {"cell": {"a": 6.923}, "sites": [["Ti", "4a", 0, 0, 0], ["Fe", "16e", 0.6251, 0.6251, 0.6251], ["Sn", "4c", 0.25, 0.25, 0.25]], "relaxed_in": "r²SCAN", "starting_structure": "a calculated one from the Alexandria database", "slab": {"atoms": 30, "thickness_A": 12.2, "surface_cell": {"a": 4.89, "b": 6.92, "gamma": 90.0}}}, "values": {"surface_energy_J_per_m2": 1.95, "work_function_eV": 3.91, "tensile_surface_stress_averaged_over_directions_N_per_m": 1.1, "outer_atoms_move_out_from_slab_middle_A": {"Fe": -0.09}, "moment_within_spheres_of_topmost_atoms_μB": {"Fe": 2.94, "Ti": 1.23}, "their_moment_within_spheres_in_the_crystal_μB": {"Fe": 2.55, "Ti": 1.26}}, "ground_state": {"method": "r²SCAN", "program": "dft", "energy_above_hull_meV_per_atom": 6, "magnetic_order": "ferrimagnetic"}, "notes_on_the_results": {"notes": ["Another cut of this face gives 2.0 J/m², as the mean of its two sides."]}, "run_times": {"this_property": ["The learned potential PET-OMat, first guess at the structure, which DFT may not use (6 atoms): 12 s on 4 vCPUs (AMD EPYC).", "The learned potential PET-OMat, screening and relaxations of candidate slabs, 3 runs (at most 96 atoms): from 31 s (1 face) to 2.4 min (7 faces) on 16 vCPUs, summing to 3.5 min.", "r²SCAN relaxation in a fixed cell, 6 runs (spin-polarised, cell with vacuum): from 56 s (18 atoms, 64 k-points, 4 steps) to 4.8 min (36 atoms, 36 k-points, 5 steps) on 16 vCPUs (Intel Xeon), summing to 16 min.", "r²SCAN single point, 8 runs (spin-polarised): from 35 s (18 atoms, 144 k-points, cell with vacuum) to 5.0 min (36 atoms, 84 k-points, cell with vacuum) on 16 vCPUs (Intel Xeon), summing to 24 min.", "r²SCAN single point, 3 runs (6 atoms, spin-polarised): from 3.4 min (2,736 k-points) to 5.8 min (2,592 k-points) on 4 vCPUs (Intel Xeon), summing to 13 min.", "Together these used 12 vCPU-hours.", "These runs were for 6 cuts of its faces together."]}}